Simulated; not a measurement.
{"formula": "AgScP2Se6", "space_group": "P-31c", "property": "point defect", "of": {"defect": "Ag vacancy"}, "method": {"name": "r²SCAN+rVV10 supercell at one k-point, searched from several starting structures in PBEsol, corrected for its size, and set against HSE06's band edges", "program": "VASP 6.6.1, with our DFT code for the band edges and the permittivity, and pydefect 0.10.1 for the correction", "known_error": "This sort of defect wasn't checked systematically, but donors' levels deeper than 0.1 eV were 0.4 eV from measured ones on average, and anion vacancies' 0.6 eV; formation energies were 0.5 eV off for Schottky and Frenkel pairs, nearly all in halides, and a like calculation of neutral oxygen vacancies was 0.8 eV off."}, "notes": ["Charges from +3 to −1 were calculated, in a supercell of 60 atoms whose images lie 11.2 Å apart. There, at one mean-value k-point, away from Γ, VASP relaxed eleven defect structures with PBEsol, and then, with r²SCAN+rVV10, the best at each charge that the defect held. A relaxation stops, often at its first step in the second functional, once it is predicted to gain under 4 meV more in the first or 8 meV in the second, and that gain is counted. One that runs out of steps may have up to 50 meV left. The size correction (after Kumagai and Oba) uses a static permittivity of 6.2 to 14.7 by axis.", "The remaining notes are on the crystal's structure and ground state.", "r²SCAN+rVV10 puts Cu's and Ag's filled d levels too high, so such a compound's gap is typically 0.6 to 1.1 eV too narrow, and can close."], "caution": "Some of these results are doubtful; see the notes after them.", "values": {"host_band_gap_eV": 2.39, "stable_charges": [0, -1], "transition_levels": [{"charges": "0/-1", "above_valence_band_eV": 0.13, "below_conduction_band_eV": 2.26, "kind": "shallow acceptor"}], "formation_energy_with_fermi_level_at_valence_band_top_eV": {"0": 0.41, "-1": 0.54}, "formation_energy_with_fermi_level_in_mid_gap_eV": -0.65, "growth_for_these_energies": {"favours_the_defect": "most", "chemical_potentials_from_elements_at_0_K_eV": {"Ag": -0.94}, "in_equilibrium_with": ["solid ScPSe₄ (structure by analogy)", "solid P₂Se₇ (structure by analogy)", "solid P₂Se₃ (structure by analogy)"]}, "opposite_growth": {"chemical_potentials_from_elements_at_0_K_eV": {"Ag": -0.07}, "in_equilibrium_with": ["solid Ag₂PSe₃ from the Materials Project", "solid Ag₃P₁₁ from the Materials Project", "solid AgScSe₂ from the Materials Project"], "adds_to_formation_energy_eV": 0.87}}, "structure": {"cell": {"a": 6.465, "c": 13.42}, "sites": [["Ag", "2c", "1/3", "2/3", 0.25], ["Sc", "2a", 0, 0, 0.25], ["P", "4f", "1/3", "2/3", 0.6668], ["Se", "12i", 0.0212, 0.3308, 0.6194]], "relaxed_in": "r²SCAN+rVV10", "starting_structure": "a calculated one from the Materials Project"}, "ground_state": {"method": "r²SCAN+rVV10", "program": "our DFT code", "energy_above_hull_meV_per_atom": 0, "magnetic_order": "none"}, "notes_on_the_results": {"notes": ["From another starting structure this defect rearranged the whole cell, so a lower form exists, its energies are upper limits, and its levels may be wrong.", "Aligned by the mean electrostatic potential, HSE06's valence-band top lies 0.34 eV below r²SCAN+rVV10's, and its conduction-band bottom 0.32 eV above r²SCAN+rVV10's, whose gap is 1.73 eV with the supercell's settings. Unless it is said below, a deep level stays put while those edges move, so its depth changes by that edge's shift.", "The level (0/−1) is shallow: no deeper state of its hole was found by a search that began in PBEsol, and a hydrogen-like model with a calculated band mass of 1.1 free-electron masses binds it by roughly 0.13 eV.", "At a charge of −1, its 6 nearest Se (at first 2.89 Å away) move about 0.05 Å inwards.", "With the Fermi level less than 1.85 eV below the conduction-band bottom its energy is below zero, so it would form until it had pushed the Fermi level back.", "The remark that a lower form exists rests on a run at a charge of −3, beyond the charges that were calculated here. So a further charge may be stable, but that doesn't show a lower form at any of these."]}, "run_times": {"this_property": ["Our DFT code, r²SCAN single point, 2 runs (20 atoms): 22 s (32 k-points) and 36 s (108 k-points) on 4 vCPUs (AMD EPYC).", "Our DFT code, r²SCAN single point with band energies, 3 runs (20 atoms, 32 k-points): from 12 s (bands at 40 k-points) to 18 s (bands at 45 k-points) on 16 vCPUs (AMD EPYC), summing to 43 s.", "Our DFT code, r²SCAN single point with band energies (20 atoms, 48 k-points, bands at 4 k-points): 37 s on 4 vCPUs (AMD EPYC).", "Our DFT code, HSE06 single point with band energies (20 atoms, 32 k-points, bands at 3 k-points): 3.2 min on 16 vCPUs (AMD EPYC).", "Our DFT code, r²SCAN DFPT Γ-point phonons, permittivity and Born charges with their ground state (20 atoms, 48 k-points, further k-points of its own for the field's response): 2.1 min on 16 vCPUs (AMD EPYC).", "pydefect, finite-size charge corrections, 10 runs: 2 to 3 s each on 4 vCPUs, summing to 27 s.", "Its runs, timed or not, include those on the perfect crystal, and any on an element, but not those behind its hull of competing phases."]}}